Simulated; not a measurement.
{"formula": "Hf2CTe", "space_group": "R3m", "property": "optical response and colour of a metal", "method": {"name": "r²SCAN", "program": "dft", "known_error": "In our tests on 21 metals, its reflectance near 633 nm missed the measured one by 4 percentage points in the median, but by 19 to 28 in copper, TiN and AuAl₂, and in an earlier test by 38 in VN."}, "notes": ["The spectrum is that of independent particles, without local fields or spin–orbit coupling. The free electrons' damping isn't calculated, but taken as 0.1 eV. The transitions between bands are smeared by 0.1 eV, and their lifetimes, which would smooth peaks and dips, are left out.", "A reflectance is a flat surface's at normal incidence, and the colour is that of its mirror reflection in daylight. They and ε are means over polarisations. The film is free-standing and has that mean ε, and the sunlight is AM1.5G. The sphere is far smaller than the wavelength, and a value for a range is a mean over photon energy.", "The lowest plasmon is taken as the first energy at which ε₁ rises through zero with an ε₂ under 2, or under 5 if that zero is sharp. The strongest peak of energy loss can lie far higher. Over 8 eV ε₁ often grazes zero, so the plasmon can be many eV wide, and another zero could have counted. Its energy hasn't been tested against measurement."], "caution": "The crystal's structure or ground state is in some doubt; see the notes after the results.", "structure": {"cell": {"a": 3.504, "c": 19.783}, "sites": [["Hf", "3a", 0, 0, 0], ["Hf", "3a", 0, 0, 0.2157], ["C", "3a", 0, 0, 0.604], ["Te", "3a", 0, 0, 0.7734]], "relaxed_in": "r²SCAN", "starting_structure": "a calculated one from the Alexandria database"}, "values": {"unscreened_plasma_energy_of_free_electrons_eV": 3.03, "least_unscreened_plasma_energy_over_polarisations_eV": 2.61, "polarisation_of_plasmon_and_onset": "across c", "lowest_plasmon_eV": 19.9, "interband_onset_eV": 0.35, "reflectance_percent": {"450 nm": 38, "550 nm": 41, "633 nm": 45, "650 nm": 45}, "permittivity_at_633_nm": {"ε1": 4.3, "ε2": 15}, "interband_ε2": {"0.5 eV": 6.6, "0.75 eV": 30, "1 eV": 27, "1.25 eV": 26, "1.5 eV": 20, "2 eV": 14, "3 eV": 10, "5 eV": 12}, "colour_CIELAB": {"L*": 70, "a*": 2, "b*": 4, "C*": 5}, "sunlight_absorbed_by_an_opaque_piece_percent": 53, "daylight_through_a_10_nm_film_percent": 34, "width_of_hyperbolic_range_eV": 0.0, "absorption_of_a_small_sphere_in_water_um2_per_um3": {"400 to 700 nm": 14, "700 to 1350 nm": 5.6}, "mean_interband_ε2_from_800_to_2500_nm": 24}, "ground_state": {"method": "r²SCAN", "program": "dft", "energy_above_hull_meV_per_atom": 40, "magnetic_order": "none"}, "notes_on_the_results": {"notes": ["The free electrons' plasma energy is 3.03 eV (3.2 across c and 2.6 along c). The plasmon is given for light polarised across c, where the crystal conducts best. That polarisation's ε₁ first rises through zero at 0.48 eV, but with an ε₂ of 15 that is too damped to count as a plasmon. The lowest zero that is sharp, or has little loss, is the plasmon at 19.90 eV.", "Up to 8 eV, the mean ε₂ of the transitions between bands has local peaks of 29 at 0.9 eV and 15 at 4.4 eV. For light polarised across c, the ε₂ of the transitions between bands first reaches 1 at 0.35 eV. A clear window, in which it stays under 1 just above the plasmon, is looked for only where the plasmon lies under 5 eV.", "At 633 nm, depending on the polarisation, it reflects 43% across c and 48% along c, a contrast of 5 points.", "The absorption of a small sphere of it in water has no strong, clear peak between 0.5 and 5 eV, but rises to 39 μm² per μm³ by 5 eV. The sphere's plasmon needs ε₁ near −3.5 and a small ε₂.", "From 6.26 eV to 7.27 eV, ε₁ is negative for one polarisation and positive for another, and that is the widest of several such stretches. But to count as hyperbolic it has to be larger in size than ε₂ in both, and no such range is 0.05 eV wide. Within that stretch it comes nearest at 6.92 eV, where ε is 1.1 + 8.2i across c and −2.4 + 10i along c.", "The remaining notes are on the crystal's structure and ground state.", "Another structure of this formula, one built by analogy with a form of Hf₂CS, in space group P6_3/mmc, lies 17 meV per atom below the crystal."]}, "run_times": {"this_property": ["r²SCAN single point with independent-particle optics (4 atoms, 864 k-points, 69 bands, k·p interpolation between the k-points): 65 s on 4 vCPUs (Intel Xeon)."]}}